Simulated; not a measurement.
{"formula": "Eu2O2(SO4)", "space_group": "C2/c", "property": "relaxed structure and ground state", "method": {"name": "HSEsol", "program": "dft", "in_general": "The crystal is relaxed with density functional theory in a plane-wave PAW code, using HSEsol, a hybrid of PBEsol with a quarter of exact exchange at short range, with spin. DFT starts from a learned potential's guess (PET-MAD or PET-OMat) where that lies near the starting structure, and from the starting structure too where the guess goes far. A few collinear magnetic orders are tried wherever a moment survives, and the relaxation keeps the starting symmetry unless such an order lowers it. All this is at 0 K, for perfectly ordered crystals, without zero-point energy, spin–orbit coupling, a Hubbard U or long-range dispersion forces. Here r²SCAN relaxes each crystal first and searches its magnetic orders. HSEsol then relaxes it again on a coarser k-mesh, and its energy is corrected to the usual mesh by the change that r²SCAN shows between the two. In HSE06, where we tested it, that leaves an error of about 2 meV per atom in an insulator, and up to 20 in a metal. Where both functionals give a crystal no moments and a gap of over 0.15 eV, and r²SCAN shows that the coarser mesh displaces its structure, that is corrected in the same way.", "caveats": ["HSEsol keeps HSE06's screening length, which HSE06's authors chose partly by its agreement with 13 solids' measured band gaps, and this crystal may have been among them."]}, "notes": ["Eu's 4f electrons are in the valence. Functionals often place such levels poorly, and we haven't tested HSEsol on them."], "caution": "Some of these results are doubtful; see the notes after them.", "values": {"volume_Å3_per_atom": 12.04, "density_g_per_cm3": 6.62, "formation_energy_eV_per_atom": -2.568, "band_gap_eV": 3.06, "least_direct_gap_eV": 3.06, "magnetic_order": "ferromagnetic", "net_spin_moment_μB_per_formula_unit": 12.0, "largest_atomic_spin_moment_μB": 5.88}, "structure": {"cell": {"a": 13.694, "b": 4.138, "c": 8.015, "beta": 107.37}, "sites": [["Eu", "8f", 0.1692, 0.0079, 0.084], ["S", "4e", 0, 0.4477, 0.25], ["O", "8f", 0.0007, 0.2371, 0.3988], ["O", "8f", 0.0923, 0.3535, 0.7958], ["O", "8f", 0.246, 0.4834, 0.6231]], "relaxed_in": "HSEsol", "starting_structure": "a measured one from the Crystallography Open Database", "before_relaxation": {"space_group": "C2/c", "cell": {"a": 13.67, "b": 4.193, "c": 8.139, "beta": 107.46}, "sites": [["Eu", "8f", 0.1698, 0.0046, 0.0847], ["S", "4e", 0, 0.4598, 0.25], ["O", "8f", 0.0003, 0.2309, 0.3951], ["O", "8f", 0.0925, 0.3553, 0.7958], ["O", "8f", 0.2461, 0.4889, 0.6237]]}}, "measured": ["Measured at an unlisted temperature: a = 13.670 Å, b = 4.193 Å, c = 8.139 Å and β = 107.46° (Zeitschrift für anorganische und allgemeine Chemie 628, 2171, 2002; COD 1531329). The relaxed volume is 2.6% smaller. In the measured cell, the relaxed fractional coordinates put every atom within 0.06 Å of its measured place."], "notes_on_the_results": {"notes": ["Relaxed Eu₂O₂(SO₄): space group C2/c, 18 atoms in the primitive cell, 12.04 Å³ per atom, 6.62 g/cm³", "Neighbours: Eu has 8 O at 2.27 to 2.70 Å [1 more O at 3.17 Å]. S has 4 O (2 at 1.46 and 2 at 1.47 Å). O1 has 1 S at 1.47 Å and 2 Eu at 2.55 Å. O2 has 1 S at 1.46 Å and 2 Eu at 2.65 and 2.70 Å. O3 has 4 Eu (1 at 2.27, 2 at 2.29 and 1 at 2.33 Å). The shortest Eu–Eu distance is 3.54 Å.", "Formation energy: −2.568 eV per atom, from distorted bcc Eu (space group Cmme, antiferromagnetic in the lowest state that our search found in HSEsol), orthorhombic S₈ (space group Fddd) and O₂ molecules.", "A moment of about 6 μB marks Eu as trivalent, or nearly so. The real trivalent ion has no moment in its ground state, since its orbital moment, which is left out here, cancels its spin. Functionals also tend to put its one empty majority-spin 4f level too low, which can make a gap far too narrow.", "Magnetism: undecided, since HSEsol can't rank its best parallel and opposed orders. The results here are for the one that is ferromagnetic, with a net moment of 12.00 μB per formula unit (μ₀M = 1.291 T). The moments within atomic spheres, whose radii are about 0.4 of each atom's shortest bond and so grow with it, are Eu 5.88, O3 −0.05 μB. r²SCAN's lowest order has no gap, so the orders were also searched in r²SCAN with a U, and its best with opposed spins was then relaxed in HSEsol, as were parallel spins. In HSEsol it lies 0.8 meV per Eu below them, which is too little to rank them. In r²SCAN itself, the best order with opposed spins lies 0.3 meV per Eu above parallel spins.", "HSEsol began from r²SCAN's result, and ran on a coarser k-mesh. r²SCAN makes this crystal a metal, unlike HSEsol, so it can't correct the energy for that mesh, which may leave it off by a few meV per atom.", "r²SCAN had relaxed the crystal to 12.44 Å³ per atom.", "The first relaxation, in r²SCAN, ended with no gap, so HSEsol was also started from the starting structure. That start ended within 4 meV per atom of the first, which is too near to rank them on these k-meshes. The first one's result is given.", "Band gap (HSEsol): 3.06 eV, direct, at the zone-boundary point k = (1, 0, 0). Both edges belong to the majority spin. The valence bands are as high at Γ, to within 0.01 eV. On this structure r²SCAN's gap is 0.07 eV, and its least direct gap within one spin is 0.09 eV. Here k is in the reciprocal axes of the conventional cell."], "on_the_method": {"caveats": ["A moment of about 6 μB marks Eu as trivalent, or nearly so. The real trivalent ion has no moment in its ground state, since its orbital moment, which is left out here, cancels its spin. Functionals also tend to put its one empty majority-spin 4f level too low, which can make a gap far too narrow."]}}, "run_times": {"this_calculation": ["r²SCAN single point, 4 runs (18 atoms, spin-polarised): from 12 s (36 k-points) to 47 s (60 k-points) on 4 vCPUs, summing to 88 s.", "r²SCAN single point, 42 runs (spin-polarised): from 7 s (18 atoms, 108 k-points, light settings) to 1.8 min (36 atoms, 240 k-points) on 16 vCPUs, summing to 21 min.", "r²SCAN relaxation (18 atoms, 200 k-points, spin-polarised, 6 steps): 21 s on 16 vCPUs (AMD EPYC).", "r²SCAN+U single point, 18 runs (18 atoms, spin-polarised): from 6 s (24 k-points, light settings) to 59 s (60 k-points) on 4 vCPUs, summing to 7.3 min.", "r²SCAN+U single point, 18 runs (spin-polarised): from 7 s (36 atoms, 18 k-points, light settings) to 2.1 min (18 atoms, 240 k-points) on 16 vCPUs, summing to 8.0 min.", "r²SCAN+U search for the lowest filling of the orbitals, 4 runs (18 atoms, 16 k-points, spin-polarised, light settings): 8 s to 4.0 min each on 4 vCPUs, summing to 5.6 min.", "HSEsol single point, 5 runs (18 atoms, 36 k-points, spin-polarised): 3.3 to 18 min each on 16 vCPUs, summing to 52 min.", "HSEsol single point, 8 runs (36 atoms, 18 k-points, spin-polarised): 10 to 56 min each on 32 vCPUs, summing to 2.5 h.", "PBEsol+U single point, 12 runs (spin-polarised): from 6 s (18 atoms, 16 k-points) to 72 s (36 atoms, 8 k-points) on 4 vCPUs, summing to 4.5 min.", "PBEsol+U search for the lowest filling of the orbitals, 6 runs (spin-polarised, light settings): from 55 s (18 atoms, 16 k-points) to 11 min (36 atoms, 8 k-points) on 4 vCPUs, summing to 30 min.", "HSEsol relaxation, 4 runs (36 atoms, 18 k-points, spin-polarised): from 67 min to 2.0 h (both of those: 8 steps) on 32 vCPUs, summing to 5.5 h.", "HSEsol relaxation, 2 runs (18 atoms, 36 k-points, spin-polarised, 8 steps): 27 to 29 min each on 16 vCPUs (AMD EPYC).", "r²SCAN single point with band energies, 2 runs (18 atoms, 432 k-points, spin-polarised): 23 s (bands at 10 k-points) and 54 s (bands at 283 k-points) on 16 vCPUs (AMD EPYC).", "Together these used 296 vCPU-hours."]}}